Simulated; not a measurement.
{"formula": "Hf5MoIn2", "space_group": "I4/mmm", "property": "relaxed structure and formation energy", "method": {"name": "r²SCAN", "program": "dft", "known_error": "On alloys and other crystals with few anions or none in our tests, it missed measured formation enthalpies by 0.05 eV per atom and volumes by 1.5% on average. Its competing phases and elements may have used any of our builds. Put on one zero, their energies agreed within 0.13 meV per atom in nine of ten, but about one magnetic run in fifty ended in another state."}, "notes": ["A learned potential took the relaxation's first steps, and DFT finished it. No distortion of lower symmetry was looked for, except any that an order of spins or orbitals brings, so the crystal may be unstable against one.", "The values with spin–orbit coupling rest on a further run, with no atom moved and the spins started along c. All the others leave it out.", "The hull is built from a list of measured and predicted phases of these elements, in the same method. Most of those were relaxed by a learned potential and then loosely by DFT, which in a few left the potential's cell as it was.", "In our tests the cohesive energies of 22 transition metals missed by 0.4 eV per atom on average, and a compound carries its elements' errors in proportion.", "The states at the Fermi level are averaged over about 0.1 eV.", "A label such as Hf1 counts that element's sites, in the structure's order.", "The formation energy is relative to hcp Hf, bcc Mo and tetragonal In.", "Our list of phases has no other structure of this formula, so none was compared.", "r²SCAN can give a metal moments that are too large, or that the real one lacks, and can choose the wrong order."], "caution": "Some of these results are doubtful; see the notes after them.", "structure": {"cell": {"a": 4.992, "c": 13.4}, "sites": [["Hf", "2a", 0, 0, 0], ["Hf", "8g", 0, 0.5, 0.117], ["Mo", "2b", 0, 0, 0.5], ["In", "4e", 0, 0, 0.2504]], "relaxed_in": "r²SCAN", "before_relaxation": {"source": "a calculated one from the Alexandria database", "space_group": "I4/mmm", "cell": {"a": 5.016, "c": 13.387}, "sites": [["Hf", "2a", 0, 0, 0], ["Hf", "8g", 0, 0.5, 0.1161], ["Mo", "2b", 0, 0, 0.5], ["In", "4e", 0, 0, 0.2503]]}}, "values": {"formation_energy_eV_per_atom": -0.144, "energy_above_hull_meV_per_atom": 85, "cohesive_energy_eV_per_atom": 5.42, "band_gap_eV": 0.0, "states_at_fermi_level_per_eV_per_atom": 0.64, "unenhanced_sommerfeld_coefficient_mJ_per_K2_per_mol_of_atoms": 1.52, "density_g_per_cm3": 12.11, "volume_Å3_per_atom": 20.87, "magnetic_order": "antiferromagnetic", "kind_of_order_is_decided_in_this_method": false, "net_moment_μB_per_formula_unit": 0.0, "formation_energy_with_spin_orbit_eV_per_atom": -0.147, "band_gap_with_spin_orbit_eV": 0.0, "states_at_fermi_level_with_spin_orbit_per_eV_per_atom": 0.66, "dimensions_of_bonding": 3, "is_polar": false, "nearest_neighbours_Å": {"Hf–Hf": 2.95, "Hf–Mo": 2.95, "Hf–In": 3.06}, "neighbours": {"Hf1": "8 Hf at 2.95 Å, 2 In at 3.36 Å and 4 Mo at 3.53 Å", "Hf2": "8 Hf (3 at 2.95 to 3.14 and 5 at 3.53 to 3.56 Å), 2 Mo at 2.95 Å and 4 In (2 at 3.06 and 2 at 3.07 Å)", "Mo": "12 Hf (8 at 2.95 and 4 at 3.53 Å) and 2 In at 3.34 Å", "In": "9 Hf (4 at 3.06, 4 at 3.07 and 1 at 3.36 Å), 1 Mo at 3.34 Å and 4 In at 3.53 Å"}, "lowest_mixture_of_other_formulas": [{"formula": "Hf3In", "space_group": "I4/mmm", "share_of_atoms": 0.5, "formation_energy_eV_per_atom": -0.185, "structure_is_by_analogy": true}, {"formula": "Hf2MoIn", "space_group": "P4/mmm", "share_of_atoms": 0.5, "formation_energy_eV_per_atom": -0.273, "structure_is_from": "OQMD"}], "energy_above_that_mixture_meV_per_atom": 85}, "notes_on_the_results": {"notes": ["The magnetic order is undecided, since the lowest states are too close to rank with confidence."]}, "run_times": {"relaxation_and_ground_state": ["The learned potential PET-MAD, first guess at the structure, which DFT may not use (8 atoms): 11 s on 4 vCPUs (AMD EPYC).", "r²SCAN single point, 7 runs: from 9 s (8 atoms, 75 k-points, spin-polarised) to 67 s (8 atoms, 512 k-points, spin-polarised) on 4 vCPUs, summing to 4.6 min.", "r²SCAN single point, 4 runs (16 atoms, spin-polarised): from 16 s (144 k-points, light settings) to 2.0 min (256 k-points) on 16 vCPUs, summing to 3.5 min.", "r²SCAN relaxation, 2 runs (spin-polarised): 10 s (8 atoms, 243 k-points, 4 steps) and 30 s (16 atoms, 128 k-points, 5 steps) on 16 vCPUs.", "r²SCAN single point with band energies (16 atoms, 256 k-points, bands at 127 k-points, spin-polarised): 3.9 min on 16 vCPUs (Intel Xeon).", "r²SCAN single point with density of states (16 atoms, 64 k-points, 512-point k-mesh for the density of states, spin-polarised): 27 s on 16 vCPUs (AMD EPYC).", "r²SCAN+SOC single point with density of states (16 atoms, 64 k-points, 512-point k-mesh for the density of states): 3.6 min on 16 vCPUs (AMD EPYC).", "Together these used 3.6 vCPU-hours."]}}